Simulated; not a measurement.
{"formula": "CaHfS3", "space_group": "Pnma", "property": "refractive index and optical absorption", "method": {"name": "r²SCAN by independent particles, moved to HSE06's gap, without excitons, local fields, phonons or spin–orbit coupling", "program": "dft", "known_error": "In our tests on 54 crystals with direct gaps over 1.2 eV, it missed the refractive index measured below the gap by 3% on average, while Abbe numbers were about a quarter too high, and absorption near the edge was often only half the measured."}, "notes": ["The onsets share the error of HSE06's gap. In our tests on 150 semiconductors to which it gave 1 to 4 eV, HSE06 missed the measured gap by 0.3 eV on average, and was up to about 1 eV too narrow in ionic ones.", "The remaining notes are on the crystal's structure and ground state.", "The gap in r²SCAN is typically 20 to 30% too narrow, by our tests."], "caution": "Some of these results are doubtful; see the notes after them.", "structure": {"cell": {"a": 6.999, "b": 9.562, "c": 6.533}, "sites": [["Ca", "4c", 0.0908, 0.25, 0.4681], ["Hf", "4a", 0, 0, 0], ["S", "4c", 0.4672, 0.25, 0.622], ["S", "8d", 0.1911, 0.5616, 0.6841]], "relaxed_in": "r²SCAN", "starting_structure": "a calculated one from the Materials Project"}, "values": {"refractive_index_at_long_wavelengths": 2.69, "electronic_permittivity": 7.22, "refractive_index_at_589_nm": 3.0, "refractive_index_at_589_nm_by_polarisation": {"along a": 3.06, "along b": 2.99, "along c": 2.96}, "birefringence_at_long_wavelengths": 0.062, "birefringence_at_589_nm": 0.099, "abbe_number": null, "onset_of_direct_absorption_at_1_per_μm_eV": 2.49, "onset_above_band_gap_eV": 0.15, "onset_of_direct_absorption_at_10_per_μm_eV": 2.73, "direct_absorption_at_589_nm_per_μm": 0, "efficiency_of_an_ideal_solar_cell_0.5_μm_thick_by_direct_absorption_percent": 12.6}, "ground_state": {"method": "r²SCAN", "program": "dft", "energy_above_hull_meV_per_atom": 30, "magnetic_order": "none"}, "notes_on_the_results": {"notes": ["Every transition is moved up by 0.51 eV, which makes the least direct gap 2.34 eV, as in HSE06. That is also its band gap.", "The transition across r²SCAN's least direct gap, at Γ, is weak: its Kane energy 2|p|²/m is 0.54 eV, as a mean over polarisations (1.6 along a, 0.00 along b and 0.00 along c). The first transition at that point whose mean Kane energy is 1 eV or more lies 0.23 eV higher.", "Some polarisation reaches 1 per μm at 2.44 eV, and at 2.54 eV all of them do, a spread of 0.10 eV. By axis, it is first reached at 2.44 eV along a, 2.54 eV along b and 2.45 eV along c.", "Up to 9 eV, the mean ε₂, smoothed, has peaks of 12 at 4.2 eV and 6.9 at 6.5 eV.", "The mean index rises by 0.4547 from 656 to 486 nm, for an Abbe number of 4.4, which doesn't count, since the crystal absorbs at or near those wavelengths.", "Sunlight (AM1.5G) offers 8.4 mA/cm² above the band gap of 2.34 eV, of which a film 500 nm thick on a mirror, with no reflection at its front, absorbs 6.8. With only the radiative loss of a perfect absorber with that gap, a film's efficiency would be 12.6%.", "Spin–orbit coupling, which is left out, narrows the least direct gap by 0.06 eV, and may move the onsets by as much."]}, "run_times": {"this_property": ["HSE06 single point with band energies (20 atoms, 24 k-points, bands at 4 k-points): 38 s on 16 vCPUs (AMD EPYC).", "r²SCAN single point with independent-particle optics, 2 runs (20 atoms, 36 k-points): 70 s (1 k-point for the optics, 74 empty bands) and 13 min (123 empty bands) on 4 vCPUs.", "Together these used 66 vCPU-minutes."]}}